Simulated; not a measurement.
{"formula": "CuPdSbS3", "space_group": "P2_12_12_1", "property": "point defect", "of": {"defect": "Gd on Pd's site"}, "method": {"name": "r²SCAN supercell at one k-point, searched from several starting structures in PBEsol, corrected for its size, and set against HSE06's band edges, with the 4f electrons of Gd held in the core, as many as Gd³⁺ has, but put in the valence for a final correction to the energy", "program": "VASP 6.6.1, with our DFT code for the band edges and the permittivity, and pydefect 0.10.1 for the correction", "known_error": "This sort of defect wasn't checked systematically, but donors' levels deeper than 0.1 eV were 0.4 eV from measured ones on average, and anion vacancies' 0.6 eV; any level at which the 4f shell of Gd gains or loses an electron is missing, and so is any charge that needs one; formation energies were 0.5 eV off for Schottky and Frenkel pairs, nearly all in halides, and a like calculation of neutral oxygen vacancies was 0.8 eV off. The correction for Gd's 4f electrons hasn't been checked against measurement."}, "notes": ["Charges from +1 to −1 were calculated, in a supercell of 96 atoms whose images lie 12.6 Å apart. There, at one mean-value k-point, away from Γ, VASP relaxed nine defect structures with PBEsol, and then, with r²SCAN, the best at each charge that the defect held. A relaxation stops, often at its first step in the second functional, once it is predicted to gain under 4 meV more in the first or 8 meV in the second, and that gain is counted. One that runs out of steps may have up to 50 meV left. The size correction (after Kumagai and Oba) uses a static permittivity of 20 to 29 by axis.", "Only the nearest neighbours are listed, so longer bonds may be left out.", "The remaining notes are on the crystal's structure and ground state.", "r²SCAN puts Cu's and Ag's filled d levels too high, so such a compound's gap is typically 0.6 to 1.1 eV too narrow, and can close."], "caution": "Some of these results are doubtful; see the notes after them.", "structure": {"cell": {"a": 5.013, "b": 7.557, "c": 12.714}, "sites": [["Cu", "4a", 0.0266, 0.1184, 0.4361], ["Pd", "4a", 0.0059, 0.6303, 0.7508], ["Sb", "4a", 0.0417, 0.1241, 0.1278], ["S", "4a", 0.2203, 0.1284, 0.9134], ["S", "4a", 0.2284, 0.6295, 0.9161], ["S", "4a", 0.2491, 0.379, 0.7054]], "relaxed_in": "r²SCAN", "starting_structure": "a calculated one from the Open Quantum Materials Database"}, "values": {"host_band_gap_eV": 1.34, "stable_charges": [1, 0], "further_charges_may_be_stable": true, "transition_levels": [{"charges": "+1/0", "above_valence_band_eV": 1.33, "below_conduction_band_eV": 0.02, "kind": "shallow donor"}], "formation_energy_with_fermi_level_at_valence_band_top_eV": {"+1": 1.37, "0": 2.7, "-1": null}, "formation_energy_with_fermi_level_in_mid_gap_eV": 2.04, "growth_for_these_energies": {"favours_the_defect": "most", "chemical_potentials_from_elements_at_0_K_eV": {"Gd": -5.35, "Pd": -0.76}, "in_equilibrium_with": ["solid Cu₉Sb₄S₁₂ (structure by analogy)", "solid PdSbS from the Materials Project", "solid Gd₂S₃ from the Materials Project", "solid Sb₂S₃ from the Materials Project"]}}, "ground_state": {"method": "r²SCAN", "program": "our DFT code", "energy_above_hull_meV_per_atom": 0, "magnetic_order": "none"}, "notes_on_the_results": {"notes": ["Aligned by the mean electrostatic potential, HSE06's valence-band top lies 0.50 eV below r²SCAN's, and its conduction-band bottom 0.15 eV above r²SCAN's, whose gap is 0.70 eV with the supercell's settings. These values leave out spin–orbit coupling, which narrows the ground state's gap by 0.03 eV. Unless it is said below, a deep level stays put while those edges move, so its depth changes by that edge's shift.", "The level (+1/0) is shallow: no deeper state of its electron was found by a search that began in PBEsol, and a hydrogen-like model with a calculated band mass of 0.63 free-electron masses binds it by roughly 0.016 eV. No negative state was found to be stable in the gap (though the crossing (+1/−1) lies only 0.17 eV inside the conduction band).", "At a charge of +1, it has 4 S at 2.61 to 2.80 Å and 1 Sb at 3.02 Å, where Pd had 4 S at 2.33 to 2.38 Å, and lies 0.9 Å off the site.", "At a charge of −1 it or the atoms near it can rearrange, but the best such structure that was found misses being stable by 0.36 eV where it comes nearest: it has 4 S at 2.62 to 2.68 Å, where Pd had 4 S at 2.33 to 2.38 Å.", "The 4f electrons of Gd are held in the core, so any band edge, level or trapping that they would bring is left out. But the competing phases have those electrons in the valence. So VASP repeated the finished supercell that way at a charge of +1, with the atoms held and seven more unpaired electrons, and likewise the ferromagnetic metal. That moved the formation energy by +0.16 eV at +1, which the energies here include. The change at +1 is taken to hold at a charge of 0 too, where Gd's own state is much the same. The change wasn't calculated at a charge of −1, where Gd's share of the defect's electrons, or of their spin, may differ. An energy or a crossing that is quoted there borrows another charge's change. That matters most where Gd has an unpaired electron, which may gain a few tenths of an eV by aligning with the 4f spin. Each charge's spin and structure were chosen with the 4f electrons still in the core. This method can miss carriers that trap themselves on low-spin Co in its oxides, so it may miss one on Pd here, and a shallow level may in truth be deep. At a charge of −1 the extra electrons spread widely from each of the search's usual starting structures that settled in PBEsol, whose conduction band lies too low. So three distorted starting structures were relaxed again at a k-point where that band lies 0.14 eV higher. None gave a settled structure with those electrons localised in the gap. A DX centre isn't ruled out.", "With the Fermi level at the valence-band top, the formation energy is roughly 4.40 eV at a charge of −1. By these runs that charge is never stable, and in a larger cell the defect may not keep it.", "The supercell's shape and volume were held, and the strain around this Gd reaches its images, so the formation energies may be too high or too low."]}, "run_times": {"this_property": ["Our DFT code, r²SCAN single point (24 atoms, 24 k-points): 25 s on 4 vCPUs (Intel Xeon 6975P-C).", "Our DFT code, HSE06 single point with band energies (24 atoms, 54 k-points, bands at 3 k-points): 5.2 min on 32 vCPUs (Intel Xeon).", "Our DFT code, r²SCAN single point with band energies (24 atoms, 48 k-points, bands at 4 k-points): 47 s on 4 vCPUs (Intel Xeon).", "Our DFT code, r²SCAN DFPT Γ-point phonons, permittivity and Born charges with their ground state (24 atoms, 96 k-points, further k-points of its own for the field's response): 9.1 min on 16 vCPUs (Intel Xeon).", "pydefect, finite-size charge corrections, 11 runs: 2 to 3 s each on 4 vCPUs, summing to 23 s.", "Its runs, timed or not, include those on the perfect crystal, and any on an element, but not those behind its hull of competing phases."]}}